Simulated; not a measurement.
{"formula": "Cs2HgBr2F2", "space_group": "I4/mmm", "property": "effective masses", "method": {"name": "r²SCAN+rVV10 without spin–orbit coupling or phonons, as the bare bands' conductivity masses, averaged over each edge's carriers at 300 K", "program": "The DFT code and BoltzTraP2 26.3.1", "known_error": "In our tests against HSE06 with spin–orbit coupling, r²SCAN's mean masses were 8% off for the electrons of 12 semiconductors and 13% off for the holes of nine, which were mostly too light."}, "notes": ["A carrier's mass is the harmonic mean over directions.", "The distance to the next band is the least at one k-point, among the states within 0.1 eV of the edge.", "Spin–orbit coupling on its heavy atoms can change the masses markedly.", "Values are capped at 50 mₑ. A heavier mass is only rough, and the interpolation's noise can make it far too light.", "Coordinates of k are in the reciprocal axes of the conventional cell.", "The remaining notes are on the crystal's structure and ground state.", "The gap of a halide in r²SCAN+rVV10 is typically 25 to 35% too narrow, by our tests."], "values": {"electron_mass_mₑ": 0.51, "electron_masses_by_direction_mₑ": {"in the ab plane": 0.74, "along c": 0.31}, "electron_density_of_states_mass_mₑ": 0.54, "effective_density_of_conduction_states_at_300_K_per_cm3": 1e+19, "conduction_bottom_at": "Γ", "distance_to_the_next_conduction_band_eV": 3.62, "hole_mass_mₑ": 2.5, "hole_masses_by_direction_mₑ": {"in the ab plane": 1.7, "along c": "over 50"}, "hole_density_of_states_mass_mₑ": 3.9, "effective_density_of_valence_states_at_300_K_per_cm3": 2e+20, "valence_top_at": "zone-boundary point k = (0.5, 0.5, 0.5)", "distance_to_the_next_valence_band_eV": 0.51}, "structure": {"cell": {"a": 4.959, "c": 16.231}, "sites": [["Cs", "4e", 0, 0, 0.385], ["Hg", "2a", 0, 0, 0], ["Br", "4e", 0, 0, 0.1606], ["F", "4c", 0, 0.5, 0]], "relaxed_in": "r²SCAN+rVV10", "starting_structure": "a calculated one, made by putting other elements into a structure from the Materials Project or the Crystallography Open Database and relaxing it with the learned potential PET-OMat"}, "ground_state": {"method": "r²SCAN+rVV10", "program": "dft", "energy_above_hull_meV_per_atom": 0, "magnetic_order": "none"}, "notes_on_the_results": {"notes": ["Holes, whose edge lies at the zone-boundary point k = (0.5, 0.5, 0.5): 1.69 mₑ in the ab plane and 80 along c, with a harmonic mean of 2.50. Their density-of-states mass, with all bands and valleys, is 3.94 mₑ. At the edge's own wavevector, the next band lies 0.59 eV lower. Among the states within 0.1 eV of the edge, that vertical distance falls to about 0.51 eV."]}, "run_times": {"this_property": ["r²SCAN+rVV10 single point with band energies, 2 runs (7 atoms, 75 k-points): 9 s (bands at 61 k-points) and 17 s (bands at 38 k-points) on 4 vCPUs (Intel Xeon).", "r²SCAN+rVV10 single point with band energies, 4 runs (7 atoms, 75 k-points): from 5 s (bands at 157 k-points) to 17 s (bands at 320 k-points) on 16 vCPUs (Intel Xeon), summing to 35 s.", "BoltzTraP2, band interpolation and Boltzmann transport (7 atoms, 2 bands, 471 irreducible k-points): 12 s on 4 vCPUs (Intel Xeon).", "Together these used 12 vCPU-minutes."]}}